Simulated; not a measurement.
{"defect": "a dangling bond on Ge, backed by two Ge and one Si", "passivant": "B in place of the Ge", "place": "0.5 Å into the Si₀.₂₅Ge₀.₇₅ from interface 2, relaxed Si₀.₂₅Ge₀.₇₅(001) under SiO₂", "stack": "SiO₂ on relaxed Si₀.₂₅Ge₀.₇₅(001)", "series": ["one dangling bond's passivants (at H109, a dangling bond on Ge, backed by two Ge and one Si) in a stack of SiO₂ on relaxed Si₀.₂₅Ge₀.₇₅(001), by the passivant", "B in place of the Ge on the dangling bonds in a stack of SiO₂ on relaxed Si₀.₂₅Ge₀.₇₅(001)"], "model": "The clean cell has 212 atoms and is 11.2 × 11.2 Å in the plane. It repeats 18 Å of Si₀.₂₅Ge₀.₇₅ and 12 Å of amorphous SiO₂, with no vacuum. In the plane the Si₀.₂₅Ge₀.₇₅ has r²SCAN's lattice constant (a = 5.611 Å). The alloy is ordered, but its atoms that bond to the film's anions are all Si, and those that bear H are Ge. Its band edges are those of a 16-atom cell of another order, which in r²SCAN lay within 0.06 eV (about 10% of the gap) of the mean of six random 64-atom ones. The film is one small, fully bonded network of about 2.2 g/cm³, which stands in for the glass. The channel's atoms with one, two and three bonds to O number 5, 2 and 1 at interface 1, and 4, 3 and 2 at interface 2. The cell has the bonds of a model of SiO₂ on relaxed Si₀.₅Ge₀.₅(001). That is one of 48 networks that were annealed by switching bonds under a model of springs, with four H atoms on chosen sorts of site. The learned potential PET-MAD relaxed the lowest, and r²SCAN chose among eight for a low energy, a clean gap, a small field in the channel and a usual density. The cell was aged until 47 anneals and pushes with PET-MAD proposed nothing that r²SCAN put 0.01 eV lower. r²SCAN then relaxed its atoms and its period. A real interface has many local structures, and this is only one. The alloy's order has two planes of pure Ge and two of half Ge in turn, which a trend with depth will follow.", "method": "Plane-wave PAW DFT in our DFT code, with waves that fade out about a cutoff of 510 eV and end at 561, the one k-point (¼, ¼, ¼) and 0.01 eV of Gaussian smearing. The meta-GGA r²SCAN and the screened hybrid HSE06 each relaxed all the atoms, at a fixed lattice. The learned potential PET-MAD, which knows no charge, relaxed 10 starts of the bare defect and 15 with the passivant, and proposed their forms. Rough neutral single points, and then the relaxed states' orbitals, suggested which charges could be stable with the Fermi level between about -1.6 and 2.5 eV on HSE06's scale below. No charge past ±4 was tried, nor past ±2 in a cell that differs from the clean one only by an O atom or an added H. r²SCAN relaxed the likeliest forms, and any that were built by rule, with the charge +1, 0 or −1 when bare and +2, +1, 0, −1 or −2 with the passivant. In the end each charge's Gaussian was moved across the layers from the defect's centre, by its fitted dipole over that charge and by 4 Å at most. The dipole was fitted again there, and that correction is the one used unless it gave a lower energy. The forms were then ranked again. HSE06 relaxed the lowest of them, and further starts. Each charge's lowest state was then solved again with a free spin and a search for lower electronic states. A charge counts only if it stays at the defect, and its periodic images are removed by this study's own solution of Komsa and Pasquarello's model for layered dielectrics. The single points are only of the charges that HSE06 holds. So small a cell can't show a shallow level. A layer's band edges are calculated apart, in the same functional on a k-mesh, and lined up by the potential at its inner atoms. They are the bulk material's, and lack a thin layer's confinement, though a monolayer's are those of the lone sheet. A crystal's have r²SCAN's shift from spin–orbit coupling, which nothing else has, and a glass's lie in the tails of its bands. No energy has vibrations or temperature.", "known_errors": "Against 10 measured activation energies of H₂'s reaction with dangling bonds and of the H's loss, with zero-point terms, HSE06 was 0.35 eV off on average (16% of their size). That missed our marks, but beat predicting no change between like cases. The others' mean misses were: HISS 0.36 eV (17%), r²SCAN 0.39 eV (18%). At the Si and Ge of a channel, its barriers counted from H₂ in the gas were on average 0.33 eV too low (21%), and its energies to free an H atom 0.48 eV too high (18%). Some of the measured barriers count from H₂ dissolved in the oxide, which could move that first error by 0.1 eV (6%) either way. Those are all in Si, SiGe, SiC or SiO₂, and no other material's, passivant's or step's energy was checked. r²SCAN's anharmonic X–H stretches were on average 2.6% from 12 measured ones, some of them on free surfaces. That failed our check, as it did no better between like cases than predicting no change. Against 10 measured levels of dangling bonds at Si and SiC under SiO₂, HSE06 was 0.58 eV off on average (28% of the gap). That failed our check, as it did no better between like cases than predicting no change. On Si its +1/0 levels were on average 0.31 eV too low (28%), and its 0/−1 levels 0.13 eV too high (12%). On SiC those of a C adatom over a second-layer C, which may not be the measured centre, were 2.01 eV too high (62%). Against 46 measured levels of main-group defects in bulk crystals, placed in the middle of such stacks' channels, HSE06 gave a value for 43, and was 0.13 eV off on average (7% of the gap). That missed our marks, but beat predicting no change between like cases. Against 24 measured levels of transition metals placed likewise, HSE06 was 0.18 eV off on average (13% of the gap). That passed our check. Against 9 measured levels in insulators, which are less surely assigned, HSE06 gave a value for 7, and was 0.54 eV off on average (8% of the insulator's calculated gap), mostly too low. That missed our marks, but beat predicting no change between like cases. Against 36 measured valence offsets at insulators, HSE06 was 0.73 eV off on average (36% of their size), mostly too low. That missed our marks, but beat predicting no change between like cases. HSE06's isotropic hyperfine couplings were a median of 22% from 9 measured ones. That missed our marks, but beat predicting no change between like cases. This stack's HSE06 barrier for electrons from Si₀.₂₅Ge₀.₇₅ into amorphous SiO₂, as a mean over its interfaces, is 0.81 eV (26%) under one laboratory's measurement. A 4×4 k-mesh moved r²SCAN's formation energies of seven defects by up to 0.03 eV (about 1%) in a stack on Si that is 12 Å wide, and a Si vacancy's by 0.18 eV (about 5%) in one of 11 Å. The search for forms had one round unless the method says two, and it can miss a lower one, above all in a glass. After one round, a harder search put some charge over 0.1 eV lower in r²SCAN in 18 of 70 random defects, by 0.55 eV on average (19% of those formation energies) and up to 1.3. After two, a third round did so in 8 of 50 others, by 0.47 eV on average (23% of those formation energies) and up to 1.0. A state with fewer than two unpaired electrons had our DFT code's light search for lower electronic states, and its standard one lowered none of 180 such states. In 139 defects, VASP's r²SCAN levels on the same structures differed by 0.02 eV on average (0.8% of the first layer's HSE06 gap). In 73 cases drawn at random, a wider search from another seed found a passivated form over 0.1 eV lower in r²SCAN for 21, by up to 3.44 eV (74% of its binding energy). In 69 cases, VASP's r²SCAN binding energy on the same structures differed by 0.03 eV on average (0.5%).", "notes": ["At a level outside the gap of Si₀.₂₅Ge₀.₇₅, one of the two charges would in time give its carrier to those bands. It stays at the defect here, since this thin cell's gap is wider or its own atoms hold it."], "conventions": "Edges, levels and orbitals count from each functional's own valence edge of Si₀.₂₅Ge₀.₇₅, where that layer comes nearest to the bare defect. A built-in field makes that edge vary with depth, which moves any energy that changes the charge. A binding energy is what it takes to remove the passivant, and a reaction energy is negative where passivation gives energy off. A solid element has its r²SCAN structure, a dense k-mesh, and no spin unless it's Cr, Mn, Fe, Co or Ni. An energy at an edge or at mid-gap has the Fermi level there in Si₀.₂₅Ge₀.₇₅, and each defect in its lowest held charge. Atoms keep their numbers in the clean stack, added ones follow those, and z runs across the layers. Each near atom is at its periodic image nearest the defect, so a bond may cross the cell's edge. An IAO charge is an atom's charge in our DFT code's intrinsic atomic orbitals.", "band_edges_eV": {"HSE06": {"Si₀.₂₅Ge₀.₇₅": {"valence": 0.0, "conduction": 0.83}, "amorphous SiO₂": {"valence": -4.38, "conduction": 3.09}}, "HISS": {"Si₀.₂₅Ge₀.₇₅": {"valence": 0.0, "conduction": 1.11}, "amorphous SiO₂": {"valence": -4.92, "conduction": 3.62}}, "TASK": {"Si₀.₂₅Ge₀.₇₅": {"valence": 0.0, "conduction": 0.82}, "amorphous SiO₂": {"valence": -4.14, "conduction": 4.36}}, "r²SCAN": {"Si₀.₂₅Ge₀.₇₅": {"valence": 0.0, "conduction": 0.48}, "amorphous SiO₂": {"valence": -3.74, "conduction": 2.62}}, "G₀W₀ from HSE06, in the bulk crystal, on HSE06's scale, with no like correction to the defect's levels": {"known_error": "G₀W₀'s edges aren't shown to be better than the hybrids'. It has no vertex terms or vibrations, its gap of Si is 1.41 eV, or 26% over the 1.12 measured at room temperature, and a start from r²SCAN made seven crystals' gaps 6 to 15% narrower.", "Si₀.₂₅Ge₀.₇₅": {"valence": -0.53, "conduction": 0.48}}}, "reaction_energy_at_mid-gap_eV": {"exchanging atoms with α-rhombohedral B and Ge": {"HSE06": 1.11, "HISS": 0.99, "r²SCAN": 1.12}}, "effect on the gap of Si₀.₂₅Ge₀.₇₅": {"bare, it has a deep level in the gap; with the passivant, it has a deep level in the gap": ["HSE06", "HISS"], "bare, it has the charge −1 across the gap, as a fixed charge or an ionised acceptor; with the passivant, it has a deep level in the gap": ["TASK", "r²SCAN"]}, "lowest_held_charges_as_the_Fermi_level_rises_through_that_gap": {"bare": {"HSE06": ["0", "−1"], "HISS": ["0", "−1"], "TASK": ["−1"], "r²SCAN": ["−1"]}, "passivated": {"HSE06": ["0", "−1"], "HISS": ["0", "−1"], "TASK": ["0", "−1"], "r²SCAN": ["0", "−1"]}}, "charge_transition_levels_eV": {"bare": {"+1/0": {"HSE06": -0.54, "HISS": -0.44, "TASK": -0.92, "r²SCAN": -0.73}, "0/−1": {"HSE06": 0.02, "HISS": 0.31, "TASK": -0.16, "r²SCAN": -0.2}}, "passivated": {"+2/+1, which are never the lowest together in HSE06": {"HSE06": -0.31, "HISS": -0.29, "TASK": -0.54, "r²SCAN": -0.47}, "+2/0": {"HSE06": -1.56, "HISS": -1.51, "TASK": -1.76, "r²SCAN": -1.71}, "+1/0, which are never the lowest together in HSE06": {"HSE06": -2.8, "HISS": -2.72, "TASK": -2.97, "r²SCAN": -2.95}, "0/−1": {"HSE06": 0.49, "HISS": 0.73, "TASK": 0.33, "r²SCAN": 0.19}}}, "agreement_of_the_functionals": {"all_give_the_reaction_with_the_elements_one_sign": true}, "bare_at_mid-gap_in_HSE06": [{"charge": "−1", "net_spin_moment_mu_B": 0, "atoms": [{"atom": "Ge3", "bonds_angstrom": {"Si108": 2.399, "Ge12": 2.517, "Ge11": 2.541}, "bond_angles_degrees": [87.2, 96.8, 100.3], "iao_charge": -0.26, "iao_charge_in_the_clean_stack": -0.01}], "largest_move_of_a_host_atom_angstrom": {"within 5 Å": 0.47, "beyond": 0.1}, "localised_orbitals": [{"eV": -0.39, "spin": "both", "filling": 1.0, "share_on_the_near_atoms": 0.49, "largest_shares": {"Ge3": 0.27, "Ge12": 0.07, "Ge17": 0.05}}], "included_correction_for_periodic_images_eV": 0.05}], "passivated_in_HSE06": [{"charge": "+2", "net_spin_moment_mu_B": 0, "atoms": [{"atom": "B213", "bonds_angstrom": {"Ge12": 1.999, "Ge11": 2.003}, "bond_angles_degrees": [152.4], "iao_charge": -0.06}], "new_bonds_angstrom": {"Ge11–B213": 2.0, "Ge12–B213": 2.0, "Si108–O148": 1.76}, "largest_move_of_a_host_atom_angstrom": {"within 5 Å": 1.09, "beyond": 0.39}, "localised_orbitals": [{"eV": 0.01, "spin": "both", "filling": 0.0, "share_on_the_near_atoms": 0.75, "largest_shares": {"B213": 0.46}}, {"eV": 0.36, "spin": "both", "filling": 0.0, "share_on_the_near_atoms": 0.69, "largest_shares": {"B213": 0.41}}], "included_correction_for_periodic_images_eV": 0.25}, {"charge": "+1", "net_spin_moment_mu_B": 1, "atoms": [{"atom": "B213", "bonds_angstrom": {"Ge12": 2.025, "Ge11": 2.026}, "bond_angles_degrees": [136.4], "iao_charge": -0.28}], "new_bonds_angstrom": {"Ge11–B213": 2.03, "Ge12–B213": 2.03, "Si108–O148": 1.77}, "largest_move_of_a_host_atom_angstrom": {"within 5 Å": 1.05, "beyond": 0.37}, "hirshfeld_spins": {"B213": 0.63}, "hyperfine_couplings_MHz": [{"atom": "B213", "isotope": "B-11", "isotropic": 186.6, "principal_values": [148.4, 150.0, 261.6]}, {"atom": "Ge24", "isotope": "Ge-73", "isotropic": -32.8, "principal_values": [-37.3, -30.8, -30.3]}, {"atom": "Ge17", "isotope": "Ge-73", "isotropic": -31.2, "principal_values": [-35.3, -29.6, -28.9]}, {"atom": "Si26", "isotope": "Si-29", "isotropic": -20.6, "principal_values": [-26.0, -18.2, -17.7]}], "localised_orbitals": [{"eV": -0.62, "spin": "up", "filling": 1.0, "share_on_the_near_atoms": 0.51, "largest_shares": {"B213": 0.28, "Ge24": 0.05}}, {"eV": 0.8, "spin": "up", "filling": 0.0, "share_on_the_near_atoms": 0.64, "largest_shares": {"B213": 0.35}}, {"eV": 0.98, "spin": "down", "filling": 0.0, "share_on_the_near_atoms": 0.5, "largest_shares": {"B213": 0.24, "Ge20": 0.04, "Ge19": 0.04, "Ge25": 0.04}}], "included_correction_for_periodic_images_eV": 0.12}, {"charge": "0", "net_spin_moment_mu_B": 0, "atoms": [{"atom": "B213", "bonds_angstrom": {"Si108": 2.005, "Ge12": 2.107, "Ge11": 2.125}, "bond_angles_degrees": [108.7, 119.0, 126.2], "iao_charge": -0.39}], "new_bonds_angstrom": {"Ge11–B213": 2.13, "Ge12–B213": 2.11, "Si108–B213": 2.01}, "largest_move_of_a_host_atom_angstrom": {"within 5 Å": 0.22, "beyond": 0.24}, "localised_orbitals": [{"eV": 0.83, "spin": "both", "filling": 0.0, "share_on_the_near_atoms": 0.69, "largest_shares": {"B213": 0.42}}], "included_correction_for_periodic_images_eV": 0.0, "near_atoms_angstrom": {"B213": [0.0, 0.0, 0.0], "Si108": [-1.09, -0.59, -1.58], "Ge12": [1.48, -1.13, 0.99], "Ge11": [-1.12, 1.42, 1.11], "O163": [-1.94, -1.54, -0.57], "O172": [-2.1, 0.49, -2.26], "O211": [-0.68, -1.55, -2.83], "Ge17": [0.15, -2.65, 2.53], "O200": [-0.67, 2.59, -2.58], "Ge24": [-2.66, 0.18, 2.65], "Ge19": [0.29, 2.89, 2.5], "Ge20": [2.95, 0.19, 2.47], "Si6": [-2.9, -2.62, 0.17], "Si136": [-2.21, 2.06, -2.54], "Si8": [-2.4, 3.23, 0.06], "Si2": [3.44, -2.21, -0.08], "O207": [-3.07, 2.73, -1.35]}}, {"charge": "−1", "net_spin_moment_mu_B": 1, "atoms": [{"atom": "B213", "bonds_angstrom": {"Si108": 1.968, "Ge12": 2.068, "Ge11": 2.09}, "bond_angles_degrees": [106.1, 116.3, 122.6], "iao_charge": -0.7}], "new_bonds_angstrom": {"Ge11–B213": 2.09, "Ge12–B213": 2.07, "Si108–B213": 1.97}, "largest_move_of_a_host_atom_angstrom": {"within 5 Å": 0.3, "beyond": 0.25}, "hirshfeld_spins": {"B213": 0.52}, "hyperfine_couplings_MHz": [{"atom": "B213", "isotope": "B-11", "isotropic": 107.8, "principal_values": [75.5, 75.8, 172.2]}, {"atom": "Ge17", "isotope": "Ge-73", "isotropic": -58.0, "principal_values": [-61.5, -56.8, -55.9]}, {"atom": "Ge24", "isotope": "Ge-73", "isotropic": -48.4, "principal_values": [-51.4, -47.2, -46.7]}, {"atom": "Si108", "isotope": "Si-29", "isotropic": 37.3, "principal_values": [31.1, 38.5, 42.2]}], "localised_orbitals": [{"eV": 0.25, "spin": "up", "filling": 1.0, "share_on_the_near_atoms": 0.76, "largest_shares": {"B213": 0.47}}], "included_correction_for_periodic_images_eV": 0.04}], "charges_tried_and_not_held_with_the_passivant": {"HSE06": {"−2": "an electron lay in the stack's own empty states, wholly or in part"}, "r²SCAN": {"−2": "an electron lay in the stack's own empty states, wholly or in part"}}, "run_times": ["r²SCAN relaxation in our DFT code, 6 runs (211 to 212 atoms): 55 to 178 s each on 16 vCPUs (AMD EPYC).", "search of the defect's forms with the learned potential PET-MAD, 2 runs (211 atoms): 161 to 219 s each on 16 vCPUs (AMD EPYC).", "r²SCAN single point with a search for lower states in our DFT code, 4 runs (211 to 212 atoms): 139 to 419 s each on 16 vCPUs (AMD EPYC).", "r²SCAN rough single points on the proposed forms in our DFT code, 3 runs (211 atoms): 39 to 190 s each on 16 vCPUs (AMD EPYC, Intel Xeon 6975P-C, Intel Xeon Platinum 8488C).", "HSE06 relaxation in our DFT code (212 atoms): 328 s on 16 vCPUs (AMD EPYC).", "HSE06 single point with a search for lower states in our DFT code, 4 runs (211 to 212 atoms): 36 to 41 s each on one H200.", "HSE06 relaxation in our DFT code, 3 runs (211 atoms): 19 to 26 s each on one H200.", "r²SCAN relaxation in our DFT code, 13 runs (211 to 212 atoms): 12 to 27 s each on one H100.", "r²SCAN single point with a search for lower states in our DFT code, 6 runs (211 atoms): 15 to 34 s each on one H100.", "HSE06 relaxation in our DFT code, 5 runs (211 atoms): 16 to 34 s each on one H100.", "HSE06 single point with a search for lower states in our DFT code, 5 runs (211 atoms): 38 to 68 s each on one H100.", "HISS single point with a search for lower states in our DFT code, 2 runs (211 atoms): 52 to 66 s each on one H200.", "HISS single point with a search for lower states in our DFT code, 6 runs (211 to 212 atoms): 54 to 68 s each on one H100.", "TASK single point with a search for lower states in our DFT code, 4 runs (211 to 212 atoms): 135 to 257 s each on 16 vCPUs (AMD EPYC).", "TASK single point with a search for lower states in our DFT code, 4 runs (211 atoms): 13 to 21 s each on one H100."]}